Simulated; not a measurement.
{"formula": "CsNa2Y2(BO3)(PO4)2", "space_group": "Cmcm", "property": "relaxed structure and formation energy", "method": {"name": "r²SCAN", "program": "dft", "known_error": "On oxides and halides in our tests, it missed measured formation enthalpies by 0.07 eV per atom and volumes by 1% on average. Its competing phases and elements may have used any of our builds. Put on one zero, their energies agreed within 0.13 meV per atom in nine of ten, but about one magnetic run in fifty ended in another state."}, "notes": ["A learned potential took the relaxation's first steps, and DFT finished it. No distortion of lower symmetry was looked for, except any that an order of spins or orbitals brings, so the crystal may be unstable against one.", "The hull is built from a list of measured and predicted phases of these elements, in the same method. Most of those were relaxed by a learned potential and then loosely by DFT, which in a few left the potential's cell as it was.", "In our tests the cohesive energies of 22 transition metals missed by 0.4 eV per atom on average, and a compound carries its elements' errors in proportion.", "A label such as O1 counts that element's sites, in the structure's order.", "Our list of phases has no other structure of this formula, so none was compared.", "The gap in r²SCAN is typically 20 to 30% too narrow, by our tests."], "values": {"formation_energy_eV_per_atom": -2.955, "energy_above_hull_meV_per_atom": 0, "cohesive_energy_eV_per_atom": 5.86, "band_gap_eV": 5.69, "gap_is_direct": false, "least_direct_gap_eV": 5.7, "density_g_per_cm3": 3.64, "volume_Å3_per_atom": 14.53, "magnetic_order": "none", "dimensions_of_bonding": 3, "is_polar": false, "nearest_neighbours_Å": {"B–O": 1.37, "P–O": 1.54, "Y–O": 2.25, "Na–O": 2.32, "Cs–O": 3.28}, "neighbours": {"Cs": "14 O at 3.28 to 3.78 Å [2 more O at 3.98 Å]", "Na": "7 O at 2.32 to 2.78 Å", "Y": "7 O at 2.25 to 2.49 Å [YO₇ pentagonal bipyramid]", "B": "3 O (2 at 1.37 and 1 at 1.39 Å)", "P": "4 O (3 at 1.54 and 1 at 1.55 Å)", "O1": "1 B at 1.39 Å, 2 Y at 2.34 Å and 2 Na at 2.57 Å", "O2": "1 P at 1.54 Å, 2 Na at 2.32 Å, 1 Y at 2.49 Å and 1 Cs at 3.42 Å", "O3": "1 P at 1.55 Å, 1 Y at 2.30 Å and 2 Na at 2.33 Å", "O4": "1 B at 1.37 Å, 2 Y at 2.25 and 2.40 Å and 2 Cs at 3.69 Å", "O5": "1 P at 1.54 Å, 1 Y at 2.25 Å, 1 Na at 2.78 Å and 2 Cs at 3.28 and 3.78 Å"}, "shortest_distances_of_other_pairs_Å": {"Y–B": 2.78, "Na–P": 3.1, "Na–Na": 3.37, "Na–Y": 3.41, "Cs–B": 3.52, "Y–Y": 3.61, "Cs–P": 3.82, "Cs–Na": 3.98}, "lowest_mixture_of_other_formulas": [{"formula": "Na3Y(PO4)2", "space_group": "P-1", "share_of_atoms": 0.491, "formation_energy_eV_per_atom": -2.781, "structure_is_by_analogy": true}, {"formula": "YBO3", "space_group": "Cmcm", "share_of_atoms": 0.263, "formation_energy_eV_per_atom": -3.377, "structure_is_from": "the Materials Project"}, {"formula": "Cs3Y(PO4)2", "space_group": "P2_1", "share_of_atoms": 0.246, "formation_energy_eV_per_atom": -2.79, "structure_is_from": "the Materials Project"}], "energy_above_that_mixture_meV_per_atom": -15}, "structure": {"cell": {"a": 6.96, "b": 14.947, "c": 10.614}, "sites": [["Cs", "4c", 0, 0.0186, 0.25], ["Na", "8g", 0.2422, 0.2594, 0.25], ["Y", "8f", 0, 0.3812, 0.0301], ["B", "4c", 0, 0.4827, 0.25], ["P", "8f", 0, 0.1839, 0.525], ["O", "4c", 0, 0.3896, 0.25], ["O", "8f", 0, 0.2244, 0.1084], ["O", "8f", 0, 0.266, 0.6143], ["O", "8f", 0, 0.4765, 0.6341], ["O", "16h", 0.1792, 0.1266, 0.5498]], "relaxed_in": "r²SCAN", "before_relaxation": {"source": "a calculated one from the Open Quantum Materials Database", "space_group": "Cmcm", "cell": {"a": 6.948, "b": 14.755, "c": 10.608}, "sites": [["Cs", "4c", 0, 0.0183, 0.25], ["Na", "8g", 0.2428, 0.2566, 0.25], ["Y", "8f", 0, 0.3801, 0.03], ["B", "4c", 0, 0.4836, 0.25], ["P", "8f", 0, 0.1807, 0.5252], ["O", "4c", 0, 0.3891, 0.25], ["O", "8f", 0, 0.2218, 0.1094], ["O", "8f", 0, 0.2647, 0.615], ["O", "8f", 0, 0.4745, 0.6344], ["O", "16h", 0.1795, 0.1221, 0.5504]]}}, "notes_on_the_results": {"notes": ["Through its 7 O, Na shares faces with 1 Na and 2 Y, edges with 1 Na and 2 P, and corners with 2 Y, 1 B and 2 P. Through its 7 O, Y shares faces with 2 Na, edges with 1 Y, 1 B and 1 P, and corners with 2 Na, 1 Y, 1 B and 2 P. Through its 3 O, B shares edges with 2 Y, and corners with 2 Na and 2 Y. Through its 4 O, P shares edges with 2 Na and 1 Y, and corners with 2 Na and 2 Y. That count leaves out Cs.", "The formation energy is relative to bcc Cs, bcc Na, hcp Y (ferromagnetic in r²SCAN, unlike the real metal; the moments lower that metal by about 40 meV per Y atom), α-rhombohedral B, black P (measured enthalpies usually start from red P or else from white P, which lies higher) and O₂ molecules.", "No moments survive from a start with parallel spins.", "The band gap is indirect, from a point near k = (0.33, 0, 0) to Γ. The least direct gap lies at Γ. Here k is in the reciprocal axes of the conventional cell."]}, "run_times": {"relaxation_and_ground_state": ["The learned potential PET-MAD, first guess at the structure, which DFT may not use (38 atoms): 21 s on 4 vCPUs (AMD EPYC).", "r²SCAN single point, 2 runs (38 atoms): 11 s (72 k-points) and 15 s (24 k-points, spin-polarised) on 16 vCPUs (Intel Xeon).", "r²SCAN relaxation (38 atoms, 24 k-points, 5 steps): 20 s on 16 vCPUs (Intel Xeon).", "r²SCAN single point with band energies, 2 runs (38 atoms, 24 k-points): 8 s (bands at 11 k-points) and 26 s (bands at 38 k-points) on 16 vCPUs (Intel Xeon).", "Together these used 23 vCPU-minutes."]}}